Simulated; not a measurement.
{"formula": "Cs4Na2BiSb", "space_group": "P-6m2", "property": "electric field gradients and quadrupole couplings", "method": {"name": "r²SCAN+rVV10", "program": "dft", "known_error": "In our tests on 74 crystals, 83 quadrupole couplings of various elements lay typically 10% from the measured ones, and within 25% four times in five, though small ones can be far off."}, "notes": ["The gradients are for atoms at rest. Vzz is the tensor's principal value of largest size. A coupling is the size of eQVzz/h, for the isotope's tabulated quadrupole moment Q (Stone, IAEA, INDC(NDS)-0833, 2021, and for Bi arXiv:2503.19488). A site's number counts its element's sites in the structure's order. The gradients are calculated with harder PAW data than usual, which can change the gradients at elements other than Bi by about a tenth.", "Spin–orbit coupling is left out, which can move the gradients at and beside Bi and Sb. In our tests it moved some heavy elements' by next to nothing, and Bi's in Bi₂Se₃ by over half.", "The remaining notes are on the crystal's structure and ground state.", "The ground state's two gaps alone don't show whether spin–orbit coupling has inverted the bands.", "Without spin–orbit coupling, the gap in r²SCAN+rVV10 of a compound of Pb, Bi or Po can be far wider than the real one, as it is in PbTe and Bi₂Te₃.", "With spin–orbit coupling a gap in r²SCAN+rVV10 is usually too narrow, unless the bands are inverted, so it needn't be nearer the real one than the gap without."], "values": {"sites": {"Cs1": {"Vzz_1e21_V_per_m2": -1.88, "asymmetry": 0.0, "isotope": "133Cs", "quadrupole_coupling_size_MHz": 0.156, "highest_NQR_line_MHz": 0.033}, "Cs2": {"Vzz_1e21_V_per_m2": -2.94, "asymmetry": 0.0, "isotope": "133Cs", "quadrupole_coupling_size_MHz": 0.244, "highest_NQR_line_MHz": 0.052}, "Na1": {"Vzz_1e21_V_per_m2": 1.7, "asymmetry": 0.0, "isotope": "23Na", "quadrupole_coupling_size_MHz": 4.28, "highest_NQR_line_MHz": 2.14}, "Na2": {"Vzz_1e21_V_per_m2": 1.74, "asymmetry": 0.0, "isotope": "23Na", "quadrupole_coupling_size_MHz": 4.37, "highest_NQR_line_MHz": 2.18}, "Bi": {"Vzz_1e21_V_per_m2": -6.55, "asymmetry": 0.0, "Vzz_axis": "along c", "isotope": "209Bi", "quadrupole_coupling_size_MHz": 66.9, "highest_NQR_line_MHz": 11.1}, "Sb": {"Vzz_1e21_V_per_m2": -4.32, "asymmetry": 0.0, "isotope": "121Sb", "quadrupole_coupling_size_MHz": 56.7, "highest_NQR_line_MHz": 17.0}}}, "structure": {"cell": {"a": 5.81, "c": 12.424}, "sites": [["Cs", "2g", 0, 0, 0.3378], ["Cs", "2h", "1/3", "2/3", 0.1665], ["Na", "1e", "2/3", "1/3", 0], ["Na", "1f", "2/3", "1/3", 0.5], ["Bi", "1a", 0, 0, 0], ["Sb", "1d", "1/3", "2/3", 0.5]], "relaxed_in": "r²SCAN+rVV10", "starting_structure": "a calculated one from the Open Quantum Materials Database"}, "ground_state": {"method": "r²SCAN+rVV10", "program": "dft", "energy_above_hull_meV_per_atom": 1, "magnetic_order": "none"}, "notes_on_the_results": {"notes": ["By Löwdin's projections, Bi's p orbital along the axis of Vzz holds 1.35 electrons, and the two across it 1.35 each on average. These counts move charge from anions to cations, so they compare only between sites with like neighbours, and to about 0.03 electron. In our tests an imbalance of under 0.2 electron followed the gradient poorly."]}, "run_times": {"this_property": ["r²SCAN+rVV10 single point with electric field gradients (8 atoms, 147 k-points, 800 eV cutoff): 93 s on 4 vCPUs (Intel Xeon).", "r²SCAN+rVV10 single point (8 atoms, 147 k-points): 36 s on 4 vCPUs (Intel Xeon).", "Together these used 8.6 vCPU-minutes."]}}